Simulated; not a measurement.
{"film": "amorphous In–Ga–Zn oxide (In:Ga:Zn = 1:1:2)", "defect": "none", "method": "Plane-wave PAW DFT in VASP 6.6.1, with the potentials In_d, Ga_d_GW, Zn, O and H, at 450 eV, in a periodic amorphous cell of about 72 metal atoms, made self-consistent at the one k-point (¼, ¼, ¼). Each run begins with a rough one in PBEsol, which in a charged cell gives a BRMIX warning, as it starts from neutral atoms. Every run is a single point at a structure that r²SCAN relaxed in our DFT code, in a cell that a learned potential had quenched. The O K edge is the absorption of X-rays by one O's 1s electron, in the dipole approximation, as the mean of three polarisations. The cell is made self-consistent, without spin, with a whole 1s electron or half of one taken from that O and from the cell, in the meta-GGA r²SCAN or LAK. With that density held, the empty levels are found at four special k-points. A line's energy is its level, plus the cost in total energy of the whole hole in the same functional, plus one constant for each method, which puts crystalline ZnO's highest peak at 537.6 eV, the median of seven published spectra, which span 1.1 eV. Lines are Gaussians, 1 eV wide at half height, and there are no vibrations or excitations of a second electron. Everything is for 528 to 548 eV. The edge is where the cross-section first reaches 0.25 Mb, the mean energy is weighted by it, and a peak is a maximum that stands out by 3% of the highest. An initial-state shift is the depth of r²SCAN's 1s level with no hole, less the mean in the perfect cell. The O were drawn at random. In, Ga and Zn count as bonded to O within 2.65, 2.35 and 2.5 Å, and to H within 2.45, 2.2 and 2.25, and H to O within 1.3.", "film's_making": "The film is modelled by 8 cubic, periodic and stoichiometric cells of 162 atoms, with no surface and no hydrogen of their own. A learned potential cooled each from a melt, at 30 K/ps from 1,900 to 700 K, at no pressure. Most compositions were cooled more slowly, but those like this one then tend to crystallise. r²SCAN relaxed the cells to zero pressure, though a cube keeps a shear stress of about 1 GPa, and aged them: it put a vacancy (neutral, and +2) or a proton at each O, or a hydride beside each metal atom, relaxed, undid that and relaxed again, and kept any form that was over 0.04 eV lower with no O–O or metal–metal bond. A wider search can still find lower ones. A sputtered or ALD film isn't made so, and its structure may differ.", "known_errors": "At three sites in r²SCAN with a whole hole, a 3×3×3 mesh in place of the four k-points changed the cross-section by 1% on average, and moved the edge and peaks by at most 0.1 eV, though a faint peak can come or go. No larger cell was tried, and no second code has repeated a spectrum.", "lab_check": "Six measured peaks of crystalline β-Ga₂O₃, In₂O₃ and Mg(OH)₂ were compared with our nearest ones. On the scale that we had fixed beforehand, from the highest peaks of ZnO and MgO, r²SCAN's with a whole hole were 1.0 eV off on average, or 30% of the peaks' spacing, which misses our bar of 15%. That matched different peaks of MgO, so after seeing the spectra we set the scale here on ZnO alone. On it the miss is 0.5 eV (15%) with a whole hole in either functional, which is no fresh test. Half a hole does as well on the oxides, but gives no separate first peak in the hydroxide. The heights weren't checked, and we found no measured spectrum of a film like these or of a defect.", "series": "O K edges: perfect cells of amorphous In–Ga–Zn oxide (In:Ga:Zn = 1:1:2)", "cell": {"name": "cell 5", "atoms": "In18 Ga18 Zn36 O90", "side_Å": 12.83, "film's_density_g/cm³": 5.67}, "atoms": [{"O": "atom 86", "neighbours_(and_how_many_O_each_metal_has)": "Ga at 1.85 Å (5 O), In at 2.10 Å (5 O), In at 2.15 Å (6 O), Zn at 2.38 Å (5 O)", "initial-state_shift_in_r²SCAN_eV": -0.15, "cross-section_in_Mb_at_every_0.5_eV_from_528_eV": {"r²SCAN, whole hole": "0.00 0.00 0.00 0.00 0.00 0.00 0.02 0.07 0.18 0.35 0.52 0.62 0.76 0.87 0.81 0.79 0.90 1.05 1.17 1.11 0.86 0.71 0.73 0.75 0.67 0.60 0.57 0.52 0.42 0.35 0.32 0.29 0.27 0.26 0.24 0.23 0.23 0.23 0.23 0.24 0.28"}, "peaks_in_eV_(and_Mb)": {"r²SCAN, whole hole": "534.5 (0.87), 537.1 (1.18), 539.3 (0.75)", "r²SCAN, half a hole": "537.3 (1.30), 539.2 (1.01)", "LAK, whole hole": "534.6 (0.87), 537.1 (1.15), 539.4 (0.73)"}, "edge_eV": {"r²SCAN, whole hole": 532.22, "r²SCAN, half a hole": 532.07, "LAK, whole hole": 532.2}, "mean_energy_eV": {"r²SCAN, whole hole": 538.37, "r²SCAN, half a hole": 538.75, "LAK, whole hole": 538.37}}, {"O": "atom 79", "neighbours_(and_how_many_O_each_metal_has)": "Ga at 1.88 Å (4 O), Zn at 2.06 Å (4 O), In at 2.15 Å (6 O), In at 2.44 Å (6 O)", "initial-state_shift_in_r²SCAN_eV": 0.26, "cross-section_in_Mb_at_every_0.5_eV_from_528_eV": {"r²SCAN, whole hole": "0.00 0.00 0.00 0.00 0.00 0.00 0.02 0.07 0.18 0.37 0.66 1.00 1.25 1.19 0.98 0.82 0.74 0.80 0.89 0.87 0.85 0.76 0.62 0.56 0.51 0.45 0.42 0.39 0.34 0.31 0.34 0.34 0.31 0.27 0.26 0.28 0.30 0.30 0.32 0.32 0.33"}, "peaks_in_eV_(and_Mb)": {"r²SCAN, whole hole": "534.1 (1.27), 537.1 (0.90)", "r²SCAN, half a hole": "534.3 (1.17), 537.8 (1.15), 543.1 (0.46)", "LAK, whole hole": "534.1 (1.24), 537.0 (0.85)"}, "edge_eV": {"r²SCAN, whole hole": 532.22, "r²SCAN, half a hole": 532.11, "LAK, whole hole": 532.18}, "mean_energy_eV": {"r²SCAN, whole hole": 538.18, "r²SCAN, half a hole": 538.46, "LAK, whole hole": 538.16}}, {"O": "atom 160", "neighbours_(and_how_many_O_each_metal_has)": "Zn at 1.90 Å (4 O), Zn at 1.93 Å (4 O), In at 2.14 Å (5 O)", "initial-state_shift_in_r²SCAN_eV": -0.75, "cross-section_in_Mb_at_every_0.5_eV_from_528_eV": {"r²SCAN, whole hole": "0.00 0.00 0.00 0.00 0.02 0.07 0.18 0.37 0.50 0.56 0.64 0.72 0.79 0.81 0.70 0.70 0.79 0.89 0.95 0.91 0.85 0.69 0.52 0.44 0.42 0.41 0.39 0.35 0.36 0.38 0.37 0.38 0.38 0.35 0.32 0.30 0.29 0.29 0.33 0.35 0.37"}, "peaks_in_eV_(and_Mb)": {"r²SCAN, whole hole": "534.3 (0.82), 537.0 (0.95), 543.8 (0.38)", "r²SCAN, half a hole": "534.0 (0.78), 537.6 (1.19)", "LAK, whole hole": "534.1 (0.79), 536.9 (0.92)"}, "edge_eV": {"r²SCAN, whole hole": 531.2, "r²SCAN, half a hole": 530.99, "LAK, whole hole": 531.08}, "mean_energy_eV": {"r²SCAN, whole hole": 538.22, "r²SCAN, half a hole": 538.41, "LAK, whole hole": 538.13}}, {"O": "atom 138", "neighbours_(and_how_many_O_each_metal_has)": "Ga at 1.86 Å (4 O), Zn at 2.06 Å (4 O), In at 2.12 Å (6 O), In at 2.23 Å (6 O)", "initial-state_shift_in_r²SCAN_eV": 0.44, "cross-section_in_Mb_at_every_0.5_eV_from_528_eV": {"r²SCAN, whole hole": "0.00 0.00 0.00 0.00 0.00 0.00 0.01 0.02 0.07 0.20 0.43 0.68 0.96 1.17 1.20 1.09 0.90 0.73 0.67 0.77 0.86 0.90 0.87 0.79 0.66 0.55 0.48 0.42 0.40 0.41 0.38 0.35 0.31 0.31 0.30 0.28 0.26 0.26 0.26 0.27 0.29"}, "peaks_in_eV_(and_Mb)": {"r²SCAN, whole hole": "534.8 (1.21), 538.6 (0.90)", "r²SCAN, half a hole": "535.0 (1.20), 537.9 (1.09)", "LAK, whole hole": "534.8 (1.19), 538.6 (0.85)"}, "edge_eV": {"r²SCAN, whole hole": 532.62, "r²SCAN, half a hole": 532.55, "LAK, whole hole": 532.61}, "mean_energy_eV": {"r²SCAN, whole hole": 538.5, "r²SCAN, half a hole": 538.85, "LAK, whole hole": 538.5}}, {"O": "atom 112", "neighbours_(and_how_many_O_each_metal_has)": "Ga at 1.84 Å (4 O), Ga at 1.88 Å (4 O), Zn at 2.06 Å (4 O), Zn at 2.44 Å (4 O)", "initial-state_shift_in_r²SCAN_eV": 0.71, "cross-section_in_Mb_at_every_0.5_eV_from_528_eV": {"r²SCAN, whole hole": "0.00 0.00 0.00 0.00 0.00 0.00 0.00 0.01 0.06 0.13 0.25 0.43 0.70 1.14 1.62 1.60 1.24 1.03 0.98 0.97 0.85 0.71 0.60 0.49 0.44 0.43 0.39 0.37 0.34 0.32 0.31 0.29 0.29 0.30 0.30 0.33 0.36 0.37 0.35 0.32 0.33"}, "peaks_in_eV_(and_Mb)": {"r²SCAN, whole hole": "535.2 (1.69)", "r²SCAN, half a hole": "535.4 (1.42), 537.1 (1.39), 546.1 (0.42)", "LAK, whole hole": "535.1 (1.62)"}, "edge_eV": {"r²SCAN, whole hole": 532.99, "r²SCAN, half a hole": 533.12, "LAK, whole hole": 532.93}, "mean_energy_eV": {"r²SCAN, whole hole": 538.47, "r²SCAN, half a hole": 538.9, "LAK, whole hole": 538.43}}, {"O": "atom 76", "neighbours_(and_how_many_O_each_metal_has)": "Ga at 1.82 Å (4 O), Ga at 1.86 Å (4 O), Zn at 2.03 Å (4 O)", "initial-state_shift_in_r²SCAN_eV": 0.53, "cross-section_in_Mb_at_every_0.5_eV_from_528_eV": {"r²SCAN, whole hole": "0.00 0.00 0.00 0.00 0.00 0.00 0.00 0.02 0.07 0.17 0.32 0.53 0.83 1.06 1.21 1.33 1.31 1.21 1.18 1.06 0.75 0.54 0.50 0.48 0.47 0.42 0.35 0.31 0.30 0.30 0.30 0.31 0.33 0.31 0.30 0.33 0.39 0.42 0.40 0.36 0.35"}, "peaks_in_eV_(and_Mb)": {"r²SCAN, whole hole": "535.6 (1.34), 546.5 (0.42)", "r²SCAN, half a hole": "537.2 (1.73), 546.2 (0.46)", "LAK, whole hole": "535.6 (1.33), 546.4 (0.42)"}, "edge_eV": {"r²SCAN, whole hole": 532.79, "r²SCAN, half a hole": 532.98, "LAK, whole hole": 532.75}, "mean_energy_eV": {"r²SCAN, whole hole": 538.54, "r²SCAN, half a hole": 538.95, "LAK, whole hole": 538.49}}, {"O": "atom 157", "neighbours_(and_how_many_O_each_metal_has)": "Zn at 1.90 Å (4 O), Zn at 1.92 Å (4 O), Zn at 1.97 Å (4 O), Zn at 2.05 Å (4 O)", "initial-state_shift_in_r²SCAN_eV": 0.05, "cross-section_in_Mb_at_every_0.5_eV_from_528_eV": {"r²SCAN, whole hole": "0.00 0.00 0.00 0.00 0.00 0.00 0.02 0.06 0.15 0.31 0.55 0.81 0.97 1.06 0.99 0.85 0.87 0.94 0.85 0.72 0.69 0.61 0.53 0.53 0.53 0.53 0.51 0.49 0.51 0.49 0.49 0.47 0.44 0.42 0.45 0.47 0.44 0.38 0.33 0.31 0.34"}, "peaks_in_eV_(and_Mb)": {"r²SCAN, whole hole": "534.6 (1.07), 536.5 (0.94), 545.4 (0.47)", "r²SCAN, half a hole": "534.5 (1.05), 536.5 (1.15), 541.5 (0.67), 545.2 (0.57)", "LAK, whole hole": "534.4 (1.02), 536.3 (0.91), 545.4 (0.47)"}, "edge_eV": {"r²SCAN, whole hole": 532.33, "r²SCAN, half a hole": 532.24, "LAK, whole hole": 532.19}, "mean_energy_eV": {"r²SCAN, whole hole": 538.87, "r²SCAN, half a hole": 539.14, "LAK, whole hole": 538.79}}, {"O": "atom 153", "neighbours_(and_how_many_O_each_metal_has)": "Ga at 1.82 Å (4 O), Zn at 1.93 Å (4 O), In at 2.04 Å (5 O)", "initial-state_shift_in_r²SCAN_eV": -0.56, "cross-section_in_Mb_at_every_0.5_eV_from_528_eV": {"r²SCAN, whole hole": "0.00 0.00 0.00 0.00 0.00 0.02 0.06 0.14 0.26 0.42 0.60 0.76 0.82 0.83 0.81 0.73 0.69 0.76 0.82 0.76 0.67 0.58 0.54 0.59 0.68 0.77 0.80 0.70 0.54 0.47 0.48 0.43 0.36 0.33 0.32 0.33 0.31 0.32 0.33 0.33 0.34"}, "peaks_in_eV_(and_Mb)": {"r²SCAN, whole hole": "534.5 (0.83), 536.9 (0.82), 540.9 (0.80)", "r²SCAN, half a hole": "535.0 (0.80), 537.0 (0.94), 541.0 (0.99)", "LAK, whole hole": "533.9 (0.80), 536.8 (0.80), 540.7 (0.76)"}, "edge_eV": {"r²SCAN, whole hole": 531.97, "r²SCAN, half a hole": 531.92, "LAK, whole hole": 531.91}, "mean_energy_eV": {"r²SCAN, whole hole": 538.82, "r²SCAN, half a hole": 539.16, "LAK, whole hole": 538.75}}], "mean_spectrum_of_those_atoms": {"cross-section_in_Mb_at_every_0.5_eV_from_528_eV": {"r²SCAN, whole hole": "0.00 0.00 0.00 0.00 0.00 0.01 0.04 0.09 0.18 0.31 0.50 0.69 0.89 1.02 1.04 0.99 0.93 0.93 0.94 0.90 0.80 0.69 0.61 0.58 0.55 0.52 0.49 0.44 0.40 0.38 0.37 0.36 0.34 0.32 0.31 0.32 0.32 0.32 0.32 0.31 0.33", "r²SCAN, half a hole": "0.00 0.00 0.00 0.00 0.01 0.03 0.07 0.13 0.21 0.32 0.44 0.59 0.77 0.90 0.97 0.98 0.99 1.06 1.17 1.18 1.05 0.90 0.82 0.77 0.73 0.69 0.65 0.59 0.53 0.50 0.48 0.45 0.41 0.38 0.38 0.38 0.38 0.37 0.35 0.36 0.38", "LAK, whole hole": "0.00 0.00 0.00 0.00 0.00 0.02 0.05 0.11 0.20 0.33 0.51 0.70 0.88 1.01 1.02 0.96 0.91 0.90 0.90 0.85 0.75 0.64 0.58 0.55 0.53 0.50 0.47 0.43 0.39 0.37 0.36 0.34 0.33 0.31 0.31 0.31 0.32 0.32 0.31 0.31 0.32"}, "peaks_in_eV_(and_Mb)": {"r²SCAN, whole hole": "534.8 (1.04)", "r²SCAN, half a hole": "537.3 (1.20)", "LAK, whole hole": "534.8 (1.02)"}, "edge_eV": {"r²SCAN, whole hole": 532.28, "r²SCAN, half a hole": 532.2, "LAK, whole hole": 532.23}, "mean_energy_eV": {"r²SCAN, whole hole": 538.5, "r²SCAN, half a hole": 538.83, "LAK, whole hole": 538.46}}, "run_times": ["r²SCAN ground state, with core levels and field gradients, in VASP (162 atoms): 559 s on 16 vCPUs (AMD EPYC).", "r²SCAN single point with a core hole, and its absorption at that density, in VASP, 8 runs (162 atoms): 1,296 to 2,759 s each on 16 vCPUs (AMD EPYC, Intel Xeon).", "r²SCAN single point with half a core hole, and its absorption at that density, in VASP, 8 runs (162 atoms): 1,494 to 2,565 s each on 16 vCPUs (AMD EPYC, Intel Xeon).", "LAK single point with a core hole, and its absorption at that density, in VASP, 8 runs (162 atoms): 1,767 to 5,412 s each on 16 vCPUs (AMD EPYC, Intel Xeon).", "LAK ground state, with core levels and field gradients, in VASP (162 atoms): 755 s on 16 vCPUs (AMD EPYC)."]}